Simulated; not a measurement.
{"fragment": "NH2N", "formula": "H2N2", "face": "Ru(10-11)", "about": "Part of a network of reactions for the thermal atomic layer deposition of Ru on itself. The slab was cut from the crystal at rev-vdW-DF2's lattice (a = 2.711, c = 4.276 Å), and is 6.5 Å thick, with its lowest 50% of atoms held. In rev-vdW-DF2 its surface energy is 10% above that of the lowest face that was tried, (0001). In rev-vdW-DF2's tests of this slab with Cl, CO and an adatom, a finer k-mesh than the energies' moved an energy of adsorption by up to 0.02 eV (1.0%), a wider cell (where the site was the same) by 0.008 eV (0.4%), and more held layers by 0.09 eV (4.8%), where the percentages are of those energies' mean size.", "method": "Plane-wave PAW DFT. rev-vdW-DF2 made the structures and vibrations, from starts that learned potentials proposed, and r²SCAN+rVV10, optB88-vdW and RPBE are single points on those structures. optB88-vdW is close kin to rev-vdW-DF2, so their agreement shows little, and RPBE has no dispersion, so it binds large fragments too weakly. A star marks what is adsorbed. Each fragment is alone in its cell on a clean face, where a film that grows is crowded and rough. Energies are electronic, with no zero-point energy unless they say so. The slab is Ru56, with its lowest 28 atoms held, in a cell of 0.93 nm² by 22.5 Å, with a dipole correction. Its k-mesh is 2×2 shifted for structures and 3×3 for energies, which are extrapolated from a Gaussian smearing of 0.2 eV. Each energy had a search for lower electronic states. rev-vdW-DF2's also tested for a magnet, and the other methods have spin only where it found one. Free molecules and solids were relaxed in rev-vdW-DF2 too, in cells and meshes of their own, and each method has one cutoff for them and the slab. Atoms count as bonded within 1.22 times the sum of their covalent radii plus 0.1 Å, and hollows of different stacking aren't told apart. Wavenumbers are with the slab held still, so by the reduced mass the stretch of a bond to one of its atoms is too low, by up to about half where that atom is much the lighter.", "search": "The learned potential PET-MAD relaxed 40 starts, which were made by docking it at random sites. It then tried 16 changes to the lowest. Another learned potential relaxed 96 more starts. DFT relaxed 5 of the proposed structures.", "known_errors": ["Against 9 binding energies of H, O and small molecules on Ru, Rh and Ir, derived from measurements, the mean absolute error was 0.33 eV (29% of the mean size) in rev-vdW-DF2, 0.49 (43%) in r²SCAN+rVV10, 0.33 (29%) in optB88-vdW and 0.29 (25%) in RPBE. In rev-vdW-DF2, all of them were too strong. RPBE's error is mostly that of NH₃ and two alkanes, which it binds too weakly or not at all. In rev-vdW-DF2, 7 differences between them of over 0.2 eV (0.61 on average) were 25% off, and 100% had the right sign. So rev-vdW-DF2 missed our pass mark (0.2 eV and 25%, with differences under 50% off and 85% right in sign). Trends between faces are barely tested. No measured case had a halogen, a precursor or a large ligand, or was on Mo or a compound.", "A random 75 early fragments were searched again, about three times as hard and from another seed. In rev-vdW-DF2 that found a state over 0.1 eV lower (3% of a mean formation energy) in 6 of them, by at most 0.8 eV. The larger ones among them had had about 50 to 65 starts on PET-MAD, where later ones have 112."], "formation_energy_eV": {"reaction": "2 NH3(g) → NH2N* + 2 H2(g)", "rev-vdW-DF2": 0.43, "r²SCAN+rVV10": 0.52, "optB88-vdW": 0.44, "RPBE": 1.31, "range": "0.88 eV, 130% of their mean size (0.09 eV without RPBE)", "signs": "agree"}, "in_rev-vdW-DF2": {"bonded": "N to 4 Ru", "bonds_to_the_slab_Å": {"N1–Ru(s)": [2.12, 2.13, 2.19, 2.19]}, "own_bonds_Å": {"N1–N2": 1.4, "N2–H3": 1.02, "N2–H4": 1.03}, "bader_charge_e": -0.57, "bader_charges_e": {"N1": -0.68, "N2": -0.64, "H3": 0.38, "H4": 0.38}, "work_function_eV": {"clean": 5.2, "with_it": 4.67}, "d_band_centre_of_the_bonded_atoms_when_clean_eV": -1.38, "largest_move_of_a_slab_atom_Å": 0.06, "wavenumbers_cm-1": "78 148 171 308 385 398 692 1062 1225 1566 3311 3420", "poses_and_their_eV_above_it_on_the_structures_mesh": [["N to 4 Ru", 0.0], ["N to 3 Ru", 0.08], ["N to 3 Ru; N to 1 Ru", 0.09], ["N to 2 Ru; N to 1 Ru", 0.21]], "structure_Å": "N1 0.00 0.00 0.92; N2 0.03 -0.05 2.32; H3 0.66 -0.79 2.65; H4 0.30 0.86 2.72; Ru(s) 1.29 1.34 -0.24; Ru(s) 1.29 -1.33 -0.24; Ru(s) -1.36 1.39 0.05; Ru(s) -1.36 -1.37 0.05"}, "run_times": ["a search for a fragment's poses with the learned potential PET-MAD (60 atoms): 93 s on 16 vCPUs (AMD EPYC).", "relaxations with a learned potential, and not DFT (60 atoms): 10 s on one shared H100.", "rev-vdW-DF2 relaxation of a slab, 6 runs (56 to 60 atoms): 27 to 148 s each on 16 vCPUs (AMD EPYC, Intel Xeon).", "rev-vdW-DF2 single point on a slab, with a search for lower electronic states, 4 runs (56 to 60 atoms): 19 to 283 s each on 16 vCPUs (AMD EPYC).", "r²SCAN+rVV10 single point on a slab, with a search for lower electronic states, 2 runs (56 to 60 atoms): 134 to 183 s each on 16 vCPUs (AMD EPYC).", "optB88-vdW single point on a slab, with a search for lower electronic states, 2 runs (56 to 60 atoms): 40 to 45 s each on 16 vCPUs (AMD EPYC).", "RPBE single point on a slab, with a search for lower electronic states, 2 runs (56 to 60 atoms): 39 to 65 s each on 16 vCPUs (Intel Xeon).", "rev-vdW-DF2 force constants of an adsorbate by finite differences in the DFT code (60 atoms): 186 s on 16 vCPUs (AMD EPYC)."]}